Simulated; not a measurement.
{"formula": "Ag3MnSc3S8", "space_group": "R-3m", "property": "magnetocrystalline anisotropy and orbital moments", "method": {"name": "r²SCAN with spin–orbit coupling, in the projected form, by second variation", "program": "dft", "known_error": "On insulators with first-row d³ or high-spin d⁵ ions in our tests, it missed the measured anisotropy by up to 0.35 meV per magnetic atom. On eight of those in the DFT code, second variation missed by up to 0.13 meV, which was half of that crystal's measured value, and gave the wrong sign for one with a tiny anisotropy. r²SCAN has no unique form for spins that can tilt. On 60 random magnets with small cells, in the DFT code but with older PAW data and coarser k-meshes, the spin–orbit part in its multicollinear form, which we trust less, differed from the projected form's by a median of 21%, and had the other sign for 6. In the projected form, second variation came within 10% of self-consistent runs for 56 of the 58 of those that had both."}, "notes": ["The anisotropy is for 0 K, and includes the dipolar energy. We haven't tested the orbital moments against measurements.", "An element's sites are numbered as they come in the structure.", "The remaining notes are on the crystal's structure and ground state.", "r²SCAN can choose the wrong magnetic order, or give one to a crystal that really has none."], "caution": "Some of these results are doubtful; see the notes after them.", "structure": {"cell": {"a": 7.359, "c": 19.335}, "sites": [["Ag", "9d", 0.5, 0, 0.5], ["Mn", "3a", 0, 0, 0], ["Sc", "9e", 0.5, 0, 0], ["S", "6c", 0, 0, 0.2596], ["S", "18h", 0.1547, 0.8453, 0.071]], "relaxed_in": "r²SCAN", "starting_structure": "a calculated one from the Alexandria database"}, "values": {"anisotropy_constant_MJ_per_m3": 0.021, "anisotropy_energy_meV_per_magnetic_atom": 0.04, "easy_axis": "c", "direction_is_clear_of_the_known_error": false, "orbital_moments_μB": {"spins along c": {"Mn": 0.003}, "spins along a": {"Mn": 0.003}}}, "ground_state": {"method": "r²SCAN", "program": "dft", "energy_above_hull_meV_per_atom": 54, "magnetic_order": "antiferromagnetic"}, "notes_on_the_results": {"notes": ["In the calculated order, spins are parallel out to 7.36 Å, and opposed in all of the Mn–Mn pairs at 7.72 Å and in all at 10.67 Å. The real crystal's pattern can be another.", "Spin–orbit coupling is added to the collinear state by second variation. In r²SCAN the spin moments within atomic spheres are Mn ±3.15, S2 ±0.05 μB. Without spin–orbit coupling, and on a rough k-mesh, the gap is about 0.4 eV.", "The easy axis comes out as c. Spins at right angles to it, along a, cost 0.040 meV per magnetic atom more, so K = 0.0215 MJ/m³, to within about 0.0002 from the k-points and their smearing. K is less than semilocal functionals usually miss by in an insulator, so which direction is easier isn't settled.", "In meV per magnetic atom, the energy along a less that along c is made of +0.049 from spin–orbit coupling in second variation and −0.008 from the dipolar fields between the atoms (without a sample's shape). Half the change in each element's spin–orbit energy is Ag +0.011, Mn +0.032, Sc −0.001, S +0.006. That splits what two elements cause together equally between them, and would add up to the first part if second order were exact.", "Orbital moments are means over a site's atoms, projected on orthogonalised (Löwdin) atomic orbitals, in second variation, and positive where parallel to the atom's spin.", "The dipolar part is summed over the spin density of the run without spin–orbit coupling. It leaves out each atom's field on itself, taking an atom to be all the points that lie nearest to it.", "In its projected form, r²SCAN sees the spin density only along the direction that is being tested, so a tilt of the spins away from that direction has no exchange field.", "The finest k-mesh has 256 points, with a smearing of 0.05 eV. The directions are compared by their free energies at that smearing. The PAW data and the cutoff, of 528 eV, are the defaults of the DFT code.", "The remaining notes are on the crystal's structure and ground state.", "Without a U, the gap in r²SCAN of a compound with moments on an open d shell can be several times too narrow."]}, "run_times": {"this_property": ["r²SCAN single point (30 atoms, 32 k-points, spin-polarised): 52 s on 8 vCPUs (Intel Xeon).", "NumPy and SciPy, dipolar sum over the spin density: 56 s on 8 vCPUs (Intel Xeon).", "r²SCAN single point with force-theorem magnetic anisotropy, continued from the converged state, 2 runs (30 atoms, 32 k-points, spin-polarised): 3.3 min and 8.1 min (256-point k-mesh for the non-self-consistent bands) on 8 vCPUs (Intel Xeon).", "Together these used 1.8 vCPU-hours."]}}